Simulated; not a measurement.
{"formula": "ThAu2", "space_group": "P6/mmm", "property": "electron–phonon coupling and superconductivity", "method": {"name": "Harmonic phonons and their coupling to the electrons by linear response in r²SCAN, without spin–orbit coupling, and then the isotropic Eliashberg equations, with an assumed μ* of 0.13, the conventional value (arXiv:cond-mat/9604124), which we take at the phonons' root mean square energy", "program": "dft", "known_error": "In our tests on 39 superconductors it gave 0.3 to 5.5 times the measured transition temperature, and typically 1.3 times, on 20 its λ was typically 1.5 times the value inferred from experiment, and a few metals that hardly superconduct, or don't, got transitions of up to 12 K."}, "notes": ["The mesh of phonons stands for a supercell 14 Å wide. The electrons' smearing of 0.4 eV, with which the phonons were calculated, can hide a weak charge-density wave. For the sums over the Fermi surface, the phonons and their coupling were interpolated onto a much denser mesh.", "Spin–orbit coupling is left out, which may matter with Th and Au.", "A transition temperature of zero means that none was found down to 0.1 K.", "Our own script gets the gap at 0 K, which is Δ and not 2Δ, from the isotropic transition by Mitrović's fit, the coherence length from that gap, and the penetration depth from λ and the plasma energy, as means over directions for a crystal without defects."], "caution": "Some of these results are doubtful; see the notes after them.", "structure": {"cell": {"a": 4.78, "c": 3.449}, "sites": [["Th", "1a", 0, 0, 0], ["Au", "2d", "1/3", "2/3", 0.5]], "relaxed_in": "r²SCAN", "starting_structure": "a measured one from the Crystallography Open Database"}, "values": {"electron_phonon_coupling_lambda": 0.39, "lambda_by_the_element_that_moves": {"Th": 0.17, "Au": 0.22}, "three_lowest_branches_share_of_lambda_percent": 42, "most_strongly_coupled_share_of_the_zone_that_gives_half_of_lambda_percent": 37, "superconducting_temperature_K": 0.11, "superconducting_temperature_at_other_mu_star_K": {"0.10": 0.28, "0.16": 0}, "superconducting_temperature_anisotropic_K": 0.13, "superconducting_temperature_by_mcmillans_formula_K": 0.13, "superconducting_temperature_by_allen_and_dynes_formula_K": 0.13, "superconducting_gap_meV": 0.017, "london_penetration_depth_nm": 51, "coherence_length_nm": 5400, "sommerfeld_coefficient_with_phonon_enhancement_mJ_per_K2_per_mol_of_formula_units": 5.0, "states_of_both_spins_at_fermi_level_per_eV_per_atom": 0.51, "plasma_energy_eV": 4.6, "root_mean_square_fermi_speed_1e6_m_per_s": 0.6, "coupling_weighted_logarithmic_mean_phonon_energy_meV": 7.7, "coupling_weighted_root_mean_square_phonon_energy_meV": 9.1, "lambda_times_mean_square_phonon_energy_meV2": 32, "phonon_energy_below_which_half_of_lambda_lies_meV": 8.8, "highest_phonon_energy_meV": 19}, "ground_state": {"method": "r²SCAN", "program": "dft", "energy_above_hull_meV_per_atom": 0, "magnetic_order": "none"}, "notes_on_the_results": {"notes": ["The anisotropic transition temperature is from equations that let the gap vary over the Fermi surface, and follow the density of states away from the Fermi level. At a quarter of that temperature, the middle 90% of the states at the Fermi level have gaps of 0.013 to 0.023 meV, a spread of 54% of their mean. With a transition under 1 K, that spread is unsure, and isn't among the values.", "With an eighth of the points on the mesh for the Fermi surface, λ comes out 1% higher, and the transition within 0.1 K. The full mesh's density of states is within 3% of the converged one. The phonons' own mesh wasn't refined. At q = (0.5, 0, 0) and q = (0.5, 0, 0.5) in the reciprocal axes of the cell that is given, where a distortion would double the primitive cell, the phonons are merely interpolated, so an instability there could be missed."]}, "run_times": {"this_property": ["r²SCAN single point (3 atoms, 175 k-points): 5 s on 4 vCPUs (Intel Xeon).", "r²SCAN relaxation (3 atoms, 704 k-points, 4 steps): 14 s on 4 vCPUs (Intel Xeon).", "r²SCAN relaxation (3 atoms, 3,724 k-points, 4 steps): 11 s on 16 vCPUs (Intel Xeon).", "r²SCAN DFPT electron–phonon coupling with its ground state, Boltzmann resistivity and Eliashberg equations (3 atoms, 288 k-points, 36-point q-mesh, 7,776-point fine k- and q-mesh): 4.4 min on 16 vCPUs (Intel Xeon).", "Together these used 75 vCPU-minutes."]}}